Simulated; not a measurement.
{"formula": "CsTeSe3", "space_group": "P2_1/c", "property": "point defect", "of": {"defect": "Cs vacancy"}, "method": {"name": "r²SCAN+rVV10 supercell at one k-point, searched from several starting structures in PBEsol, corrected for its size, and set against HSE06's band edges", "program": "VASP 6.6.1, with our DFT code for the band edges and the permittivity, and pydefect 0.10.1 for the correction", "known_error": "This sort of defect wasn't checked systematically, but donors' levels deeper than 0.1 eV were 0.4 eV from measured ones on average, and anion vacancies' 0.6 eV; formation energies were 0.5 eV off for Schottky and Frenkel pairs, nearly all in halides, and a like calculation of neutral oxygen vacancies was 0.8 eV off."}, "notes": ["Charges from +3 to −1 were calculated, in a supercell of 60 atoms whose images lie 10.1 Å apart. There, at one mean-value k-point, away from Γ, VASP relaxed eight defect structures with PBEsol, and then, with r²SCAN+rVV10, the best at each charge that the defect held. A relaxation stops, often at its first step in the second functional, once it is predicted to gain under 4 meV more in the first or 8 meV in the second, and that gain is counted. One that runs out of steps may have up to 50 meV left. The size correction (after Kumagai and Oba) uses a static permittivity of 8 to 23 by axis.", "The remaining notes are on the crystal's structure and ground state.", "Without spin–orbit coupling, a narrow gap in r²SCAN+rVV10 of a compound of Sb, Te, Hg or Tl can be too wide as well as too narrow."], "structure": {"cell": {"a": 7.44, "b": 6.756, "c": 13.426, "beta": 95.66}, "sites": [["Cs", "4e", 0.1384, 0.1104, 0.3568], ["Te", "4e", 0.3762, 0.5663, 0.6246], ["Se", "4e", 0.1151, 0.5975, 0.4678], ["Se", "4e", 0.3469, 0.0059, 0.7095], ["Se", "4e", 0.4528, 0.1982, 0.5798]], "relaxed_in": "r²SCAN+rVV10", "starting_structure": "a calculated one from the Materials Project"}, "values": {"host_band_gap_eV": 1.3, "stable_charges": [0, -1], "transition_levels": [{"charges": "0/-1", "above_valence_band_eV": 0.03, "below_conduction_band_eV": 1.28, "kind": "shallow acceptor"}], "formation_energy_with_fermi_level_at_valence_band_top_eV": {"0": 0.68, "-1": 0.71}, "formation_energy_with_fermi_level_in_mid_gap_eV": 0.06, "growth_for_these_energies": {"favours_the_defect": "most", "chemical_potentials_from_elements_at_0_K_eV": {"Cs": -2.81}, "in_equilibrium_with": ["elemental Se", "solid TeSe₂ from the Materials Project"]}, "opposite_growth": {"chemical_potentials_from_elements_at_0_K_eV": {"Cs": -2.5}, "in_equilibrium_with": ["elemental Te", "solid Cs₂TeSe₄ (structure by analogy)"], "adds_to_formation_energy_eV": 0.31}}, "ground_state": {"method": "r²SCAN+rVV10", "program": "our DFT code", "energy_above_hull_meV_per_atom": 0, "magnetic_order": "none"}, "notes_on_the_results": {"notes": ["Aligned by the mean electrostatic potential, HSE06's valence-band top lies 0.18 eV below r²SCAN+rVV10's, and its conduction-band bottom 0.24 eV above r²SCAN+rVV10's, whose gap is 0.89 eV with the supercell's settings. These values leave out spin–orbit coupling, which narrows the ground state's gap by 0.02 eV. Unless it is said below, a deep level stays put while those edges move, so its depth changes by that edge's shift.", "The level (0/−1) is shallow: no deeper state of its hole was found by a search that began in PBEsol, and a hydrogen-like model with a calculated band mass of 0.43 free-electron masses binds it by roughly 0.027 eV.", "At a charge of −1, its 8 nearest Se (at first 3.62 to 4.09 Å away) move by under 0.05 Å on average, and its 2 nearest Te (at first 3.92 to 4.21 Å away) move about 0.05 Å inwards.", "With the Fermi level less than 0.59 eV below the conduction-band bottom its energy is below zero, so it would form until it had pushed the Fermi level back."]}, "run_times": {"this_property": ["Our DFT code, r²SCAN single point (20 atoms, 18 k-points): 13 s on 4 vCPUs (Intel Xeon 6975P-C).", "Our DFT code, r²SCAN single point (20 atoms, 60 k-points): 12 s on 16 vCPUs (AMD EPYC).", "Our DFT code, r²SCAN single point with band energies, 4 runs (20 atoms): from 16 s (18 k-points, bands at 10 k-points) to 97 s (18 k-points, bands at 26 k-points) on 4 vCPUs, summing to 4.0 min.", "Our DFT code, HSE06 single point with band energies (20 atoms, 24 k-points, bands at 3 k-points): 6.1 min on 32 vCPUs (Intel Xeon).", "Our DFT code, r²SCAN DFPT Γ-point phonons, permittivity and Born charges with their ground state (20 atoms, 36 k-points, further k-points of its own for the field's response): 4.0 min on 16 vCPUs (AMD EPYC).", "pydefect, finite-size charge corrections, 17 runs: 2 to 5 s each on 4 vCPUs (AMD EPYC), summing to 48 s.", "Its runs, timed or not, include those on the perfect crystal, and any on an element, but not those behind its hull of competing phases."]}}